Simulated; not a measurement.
{"formula": "Cu2ZnGeSe2S2", "space_group": "Fmm2", "property": "surface energy and band edges", "of": {"face": "(1 0 0)", "terminations": ["ZnGeSe2, with Cu2S2 at 1.90 Å beneath it as cut", "Cu2S2, with ZnGeSe2 at 1.90 Å beneath it as cut"]}, "method": {"name": "r²SCAN on a slab", "program": "dft"}, "notes": ["The cut breaks 4.7 Cu–Se (2.41 Å), 2.4 Ge–S (2.29 Å) and 2.4 Zn–S (2.37 Å) bonds per nm², for the two new faces together.", "The slab's two sides differ, so its energy and stress are their means, and any pair of numbers is in the order of the terminations.", "The slab is bare and stoichiometric. A learned potential (PET-OMat) chose its cut.", "The remaining notes are on the crystal's structure and ground state.", "r²SCAN puts Cu's and Ag's filled d levels too high, so such a compound's gap is typically 0.6 to 1.1 eV too narrow, and can close."], "caution": "Some of these results are doubtful; see the notes after them.", "structure": {"cell": {"a": 7.619, "b": 7.723, "c": 10.919}, "sites": [["Cu", "8b", 0.25, 0.25, 0], ["Zn", "4a", 0, 0, 0.2289], ["Ge", "4a", 0, 0, 0.7338], ["Se", "8c", 0, 0.2466, 0.8647], ["S", "8d", 0.2404, 0, 0.6087]], "relaxed_in": "r²SCAN", "starting_structure": "a calculated one from the Materials Project", "slab": {"atoms": 40, "thickness_A": 19.0, "surface_cell": {"a": 6.69, "b": 6.69, "gamma": 109.5}}}, "values": {"mean_surface_energy_J_per_m2": null, "ionisation_energy_eV": null, "electron_affinity_eV": null}, "ground_state": {"method": "r²SCAN", "program": "dft", "energy_above_hull_meV_per_atom": 16, "magnetic_order": "none"}, "notes_on_the_results": {"notes": ["As cut, the slab has an electric field inside, from a polar cut or from charge that passes between its sides, and it wasn't relaxed. Another termination of this face needn't have one. Such a field tilts a slab's levels, and makes its energy depend on its thickness. So its figures are unreliable, and none is given as a value.", "The remaining notes are on the crystal's structure and ground state.", "Another structure of this formula, one from the Materials Project in space group Pmn2_1, lies 9 meV per atom below the crystal."], "on_the_method": {"known_error": "None applies, since it gives no value."}}, "run_times": {"this_property": ["The learned potential PET-OMat, first guess at the structure, which DFT may not use (8 atoms): 9 s on 4 vCPUs (AMD EPYC).", "The learned potential PET-OMat, screening and relaxations of candidate slabs, 4 runs (at most 128 atoms): from 31 s (1 face) to 4.6 min (13 faces) on 16 vCPUs (AMD EPYC), summing to 7.0 min.", "r²SCAN single point, 18 runs: from 18 s (8 atoms, 1,458 k-points) to 7.4 min (80 atoms, 54 k-points, cell with vacuum) on 16 vCPUs (AMD EPYC), summing to 26 min.", "r²SCAN single point, 5 runs: from 20 s (8 atoms, 225 k-points) to 57 s (24 atoms, 16 k-points, cell with vacuum) on 4 vCPUs, summing to 2.8 min.", "r²SCAN relaxation in a fixed cell, 7 runs (cell with vacuum): from 21 s (24 atoms, 16 k-points, 4 steps) to 3.6 min (80 atoms, 12 k-points, 7 steps) on 16 vCPUs (AMD EPYC), summing to 8.3 min.", "HSE06 single point with band energies (8 atoms, 5×5×5 k-mesh, bands at 3 k-points): 50 s on 16 vCPUs (AMD EPYC).", "r²SCAN single point with band energies, 2 runs (8 atoms, bands at 1 k-point): 14 s (5×5×5 k-mesh) and 15 s (128 k-points) on 4 vCPUs (AMD EPYC).", "r²SCAN single point with band energies, 2 runs (cell with vacuum): 79 s (40 atoms, 25 k-points, bands at 20 k-points) and 3.2 min (80 atoms, 15 k-points, bands at 17 k-points) on 16 vCPUs (AMD EPYC).", "HSE06 single point, 3 runs (cell with vacuum): from 62 s (24 atoms, 9 k-points) to 2.7 min (48 atoms, 6 k-points) on 16 vCPUs (AMD EPYC), summing to 5.3 min.", "Together these used 14 vCPU-hours.", "These runs were for 5 cuts of its faces together."]}}